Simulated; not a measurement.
{"material": "amorphous Zr₇₆Al₂₄ oxide", "nominal_atomic_percent": {"Al": 8.33, "O": 65.28, "Zr": 26.39}, "how_its_cells_were_made": "The learned potential PET-MAD-S 1.6 cooled 6 melts of about 98 atoms (starting temperature 3400 to 4100 K) at 76 to 240 K/ps, with its pressure corrected to DFT's, to 45% of their starting temperature, and then to 300 K in a few ps. VASP, in r²SCAN+rVV10 without spin, then relaxed each glass's atoms and volume at 0 K. Springs kept the hot anions from pairing. So fast a quench leaves more disorder than a real glass has, and the composition may really crystallise or unmix.", "cell": "Number 3 of 6. One cell's values scatter about the glass's.", "atoms_in_the_cell": {"Al": 8, "O": 64, "Zr": 26}, "structure": {"method": "A learned potential's quench, last relaxed in r²SCAN+rVV10 by our DFT code.", "cubic_cell_side_angstrom": 10.538, "positions_angstrom": {"Al": [[3.63, 1.67, 6.83], [8.68, 0.77, 8.93], [9.91, 1.97, 4.29], [7.32, 8.78, 10.13], [4.59, 4.08, 5.46], [3.7, 4.13, 8.95], [10.08, 8.62, 8.52], [9.76, 8.04, 1.02]], "O": [[7.38, 2.57, 2.14], [6.53, 7.75, 8.75], [10.28, 1.23, 8.35], [1.45, 0.34, 10.36], [0.44, 8.96, 2.09], [8.36, 1.58, 10.49], [7.8, 10.0, 3.77], [5.05, 5.47, 8.62], [6.16, 10.17, 9.65], [0.44, 4.2, 9.88], [6.12, 4.98, 1.06], [10.45, 4.88, 5.92], [2.2, 4.62, 2.49], [9.86, 6.83, 8.26], [3.88, 8.03, 8.62], [7.71, 6.23, 6.49], [10.18, 3.59, 3.41], [5.38, 0.97, 6.98], [4.08, 6.58, 1.85], [2.46, 0.71, 3.05], [6.29, 3.59, 5.91], [0.39, 6.25, 1.0], [2.89, 0.12, 6.25], [8.36, 7.17, 0.02], [0.98, 9.38, 7.86], [6.04, 7.88, 0.76], [3.61, 9.59, 0.72], [8.42, 2.47, 5.02], [8.42, 9.48, 0.97], [6.22, 7.6, 3.36], [0.72, 6.16, 3.77], [9.05, 7.94, 5.26], [0.94, 9.65, 4.88], [3.61, 4.9, 0.01], [7.73, 5.43, 3.77], [9.04, 7.43, 2.64], [4.31, 3.28, 7.48], [2.49, 7.23, 10.5], [9.48, 0.32, 5.55], [5.06, 4.01, 3.66], [6.89, 9.3, 6.4], [4.66, 8.27, 6.21], [5.17, 5.9, 5.67], [0.87, 2.18, 5.15], [7.68, 4.25, 8.86], [4.26, 2.3, 1.66], [0.31, 8.3, 10.07], [9.83, 0.8, 2.9], [2.2, 7.46, 6.07], [5.71, 0.13, 1.74], [5.82, 2.51, 9.8], [2.97, 4.85, 5.66], [8.73, 4.73, 1.18], [8.63, 9.52, 8.87], [6.26, 1.48, 4.18], [1.98, 2.02, 7.55], [3.73, 0.08, 8.82], [2.42, 5.37, 8.32], [3.76, 2.42, 5.15], [4.6, 9.9, 4.02], [0.68, 2.35, 1.08], [3.14, 2.55, 9.77], [7.74, 1.45, 7.6], [2.88, 8.28, 3.18]], "Zr": [[4.6, 0.93, 10.49], [6.36, 2.91, 7.79], [4.59, 6.73, 10.16], [1.33, 4.19, 4.79], [0.92, 6.1, 9.47], [2.34, 9.18, 9.61], [1.19, 2.23, 9.47], [9.74, 9.26, 3.95], [6.46, 7.48, 5.38], [7.68, 0.5, 2.04], [4.19, 4.33, 1.83], [4.35, 1.36, 3.52], [7.38, 0.58, 5.63], [0.12, 4.21, 1.57], [3.63, 6.49, 6.91], [1.05, 0.44, 1.82], [0.82, 0.57, 6.59], [9.45, 6.1, 4.71], [5.32, 9.53, 7.85], [7.37, 6.5, 1.89], [7.46, 3.42, 0.28], [4.75, 8.75, 2.32], [2.87, 9.05, 5.08], [2.01, 6.79, 2.2], [7.86, 6.23, 8.42], [7.09, 3.48, 3.98]]}}, "density": {"method": "The volume that VASP's r²SCAN+rVV10 gave after the learned potential's quench.", "known_error": "It was 4% from the measured density (root mean square) in 45 oxide glasses and dense films.", "g_per_cm3": 5.12}, "thermal_conductivity": {"method": "Calculated by the harmonic theory of Allen and Feldman, in r²SCAN+rVV10 without spin, by our plane-wave PAW DFT code. That relaxed the cell's atoms again at its volume, to 0.003 eV/Å, and found its force constants by perturbation theory, at 500 eV and Γ. They were interpolated to 4×4×4 wavevectors, with the long-ranged forces of the Born charges. A mode's diffusivity sums its couplings to the others by the heat flux, and we gave that sum's delta function a Gaussian's standard deviation of 1.3 meV, which is four spacings of the lower half of the modes. The modes have Bose–Einstein statistics, and the structure is frozen at every temperature. Anharmonicity, the long free paths of sound waves, any electrons' heat and a film's interfaces are left out.", "known_error": "It usually reads low, and it failed its check on films. For about 55 bulk oxide glasses at room temperature, it gave a median 0.8 of the measured value, and 0.65 to 1.1 for eight in ten. About a quarter of those were measured as diffusivities, which we multiplied by our own heat capacities. For 19 oxide and nitride films the median was 0.8 too, but that range was 0.5 to 1.6, and it predicted the changes between one laboratory's films no better than assuming none. In–Zn and In–Ga–Zn oxides read 0.45 to 0.75, and no oxide of Hf or Zr could be checked. Other temperatures are nearly unchecked, and the cold values can be much lower still, as Si₃N₄'s was at 100 K.", "at_300_k_w_per_m_k": 1.04, "along_x_y_and_z_at_300_k_w_per_m_k": [1.04, 1.08, 1.01], "by_temperature_w_per_m_k": {"100 K": 0.475, "150 K": 0.692, "200 K": 0.851, "250 K": 0.964, "300 K": 1.04, "400 K": 1.14, "500 K": 1.2, "600 K": 1.23}}, "dielectric_response": {"method": "Perturbation theory in r²SCAN+rVV10 by our DFT code, on a shifted 2×2×2 mesh, with the ions' part from the harmonic modes at Γ. One soft mode can dominate that part in a cell.", "known_error": "These weren't themselves checked against measurements. In 356 oxide cells both constants were a median 2% above those of a method in VASP, whose static constant erred by about 25% against measured oxides. That one was 1.6 to 1.8 times too high for five of nine films with much La or Zr, and only 0.4 to 0.6 of the four highest measured constants, those of Nb₂O₅, SrTa₂O₆, LaLuO₃ and a bismuth borate.", "electronic_dielectric_constant": 4.37, "static_dielectric_constant": 20.7, "mean_born_charges_e": {"Al": 3.08, "O": -2.45, "Zr": 5.07}}, "notes_on_the_results": {"remarks": ["1 of the 6 melts showed Bragg peaks at first, and ended amorphous only when cooled again, faster."]}, "run_times": ["r²SCAN+rVV10 relaxation, perturbation theory with a field and Allen–Feldman sums in our DFT code (98 atoms): 505 s on 16 vCPUs (AMD EPYC)."]}